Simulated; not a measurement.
{"formula": "TaFeCoSn", "space_group": "F-43m", "property": "optical response and colour of a metal", "method": {"name": "r²SCAN", "program": "dft", "known_error": "In our tests on 21 metals, its reflectance near 633 nm missed the measured one by 4 percentage points in the median, but by 19 to 28 in copper, TiN and AuAl₂, and in an earlier test by 38 in VN."}, "notes": ["The spectrum is that of independent particles, without local fields or spin–orbit coupling. The free electrons' damping isn't calculated, but taken as 0.1 eV. The transitions between bands are smeared by 0.1 eV, and their lifetimes, which would smooth peaks and dips, are left out.", "A reflectance is a flat surface's at normal incidence, and the colour is that of its mirror reflection in daylight. They and ε are means over polarisations. The film is free-standing and has that mean ε, and the sunlight is AM1.5G. The sphere is far smaller than the wavelength, and a value for a range is a mean over photon energy. The dip is the lowest clear local minimum from 390 to 750 nm, and its place is only rough.", "These are the figures of the magnetic order that is given, and can change much with that order. The plasma energy and colour can be far off if the moments are false.", "The lowest plasmon is taken as the first energy at which ε₁ rises through zero with an ε₂ under 2, or under 5 if that zero is sharp. The strongest peak of energy loss can lie far higher. Over 8 eV ε₁ often grazes zero, so the plasmon can be many eV wide, and another zero could have counted. Its energy hasn't been tested against measurement.", "The remaining notes are on the crystal's structure and ground state.", "r²SCAN puts the magnetic metals Cr, Fe and Co too low in energy beside many of their compounds, so one that has been made can seem unstable, most of all where that element is among its competing phases. r²SCAN puts grey tin, the reference for Sn, about 0.1 eV per atom too far below white tin, the metal (against the real difference in Mehl et al., arXiv:2010.07168). So a metal's formation energy can be about 0.1 eV too high for each Sn atom, as our fit to measured intermetallics also finds, with a wide scatter. That changes its energy above the hull only where elemental Sn is a competing phase.", "r²SCAN can give a metal moments that are too large, or that the real one lacks, and can choose the wrong order."], "structure": {"cell": {"a": 6.125}, "sites": [["Ta", "4a", 0, 0, 0], ["Fe", "4c", 0.25, 0.25, 0.25], ["Co", "4d", 0.75, 0.75, 0.75], ["Sn", "4b", 0.5, 0.5, 0.5]], "relaxed_in": "r²SCAN", "starting_structure": "a calculated one from the Open Quantum Materials Database"}, "values": {"unscreened_plasma_energy_of_free_electrons_eV": 2.52, "lowest_plasmon_eV": 19.53, "interband_onset_eV": 0.39, "reflectance_percent": {"450 nm": 59, "550 nm": 55, "633 nm": 56, "650 nm": 56}, "permittivity_at_633_nm": {"ε1": 26, "ε2": 31}, "dip_in_reflectance": {"wavelength_nm": 520, "reflectance_percent": 51}, "interband_ε2": {"0.5 eV": 8.7, "0.75 eV": 15, "1 eV": 13, "1.25 eV": 11, "1.5 eV": 10, "2 eV": 32, "3 eV": 27, "5 eV": 10}, "colour_CIELAB": {"L*": 79, "a*": 5, "b*": -3, "C*": 5}, "sunlight_absorbed_by_an_opaque_piece_percent": 49, "daylight_through_a_10_nm_film_percent": 14, "absorption_of_a_small_sphere_in_water_um2_per_um3": {"400 to 700 nm": 6.9, "700 to 1350 nm": 1.9}, "mean_interband_ε2_from_800_to_2500_nm": 13}, "ground_state": {"method": "r²SCAN", "program": "dft", "energy_above_hull_meV_per_atom": 114, "magnetic_order": "ferromagnetic"}, "notes_on_the_results": {"notes": ["The mean ε₁ first rises through zero at 0.40 eV, but with an ε₂ of 11 that is too damped to count as a plasmon. The lowest zero that is sharp, or has little loss, is the plasmon at 19.53 eV.", "Up to 8 eV, the mean ε₂ of the transitions between bands has local peaks of 15 at 0.7 eV, 34 at 2.1 eV, 35 at 2.7 eV and 10 at 6.9 eV. It first reaches 1 at 0.39 eV. A clear window, in which it stays under 1 just above the plasmon, is looked for only where the plasmon lies under 5 eV.", "Between 0.5 and 5 eV, a small sphere of it in water absorbs with its most prominent peak at 2.32 eV, where its cross-section for each volume is 7.8 μm² per μm³ and ε is 11 + 24i. By 5 eV that cross-section has risen further, to 48. The sphere's plasmon needs ε₁ near −3.5 and a small ε₂."]}, "run_times": {"this_property": ["r²SCAN single point with independent-particle optics (4 atoms, 16×16×16 k-mesh, 66 bands, k·p interpolation between the k-points, spin-polarised): 3.1 min on 4 vCPUs (Intel Xeon)."]}}